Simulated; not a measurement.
{"material": "amorphous SiO₂/largely crystalline HfO₂ with an oxide layer of 50% Nb and 50% W", "family": "dipole layers between amorphous silica and largely crystalline hafnia", "design": {"dopant": "W", "codopant": "Nb", "share": 50}, "added_cations_1e14_per_cm2": {"Nb": 3.63, "W": 3.63}, "method": "Learned potentials made this structure. NEP89 quenched the two films, and PET-MAD relaxed them, and then, with every mass set to 25 u, melted the middle of the stack at 5000 K, held it at 3200 K for 4.5 ps, cooled it to 1400 K in 9 ps and then to 100 K, and relaxed it. r²SCAN at 500 eV (PAW, Γ point, dipole correction) then relaxed it for up to 12 steps, towards 0.12 eV/Å. Atoms tagged 0 stayed where the potentials put them, and those tagged 2 moved as one body. The undoped stacks' and crystalline oxides' values were calculated beforehand in the DFT code, with the same PAW files. A threshold shift is the vacuum step of a blank, which is the same stack with a layer of HfO₂, less this stack's.", "check_against_measurements": "This method missed its check: for six elements, differences between mean shifts were 0.32 V off, where 0.25 was allowed and predicting no change gives 0.44. That supports a large change's direction, and not its size. The other quantities are unchecked. No measured shift was compared for Nb. No measured shift was compared for W.", "limits": "There is no silicon channel, gate metal or fixed charge, and the layer was put at the interface by hand. The potentials have no explicit long-range electrostatics. PET-MAD's energies favour large dipoles more than r²SCAN's do, so it probably exaggerates differences between layers. The slab's free faces can set its gap. The melt's height is fixed by an assumed volume for each oxide, which the added thickness mostly repeats.", "note": "This is one small glass. Its step scatters from glass to glass by 0.6 to 1.2 V, depending on the layer, so only the mean of many is a prediction. A state's shares are as the DFT code divides it among the atoms, and another division would give other shares.", "zero_of_the_shifts": "The blank only adds HfO₂ to HfO₂, which should shift nothing, yet its vacuum step lies 0.26 ± 0.05 V from that of the stack with no layer, for an unknown cause. So the zero of these shifts is unsure by about that much, and those from the blank were mostly more negative than the measured ones. This layer's mean shift is negative from the blank and positive from the stack with no layer, so the calculation doesn't show which way it moves a threshold.", "threshold_shift_of_all_cells_V": {"mean": -0.251, "standard_error": 0.067, "cells": 125, "mean_from_the_stack_with_no_layer": 0.015}, "r2SCAN": {"vacuum_step_hafnia_less_silica_eV": -1.756, "slab_gap_eV": 3.215, "highest_filled_state_shares": {"O": 0.95, "Si": 0.0, "Hf": 0.01, "Nb": 0.02, "W": 0.01}, "lowest_empty_state_shares": {"O": 0.36, "Si": 0.01, "Hf": 0.02, "Nb": 0.2, "W": 0.41}, "threshold_shift_V": 0.116, "largest_force_left_eV_per_angstrom": 0.261, "dopants": {"Nb": {"effective_coordination_number": 4.61, "oxygen_bond_angstrom": 1.912, "share_of_its_oxygens_on_Si": 0.16, "share_of_its_oxygens_on_Hf": 0.68}, "W": {"effective_coordination_number": 4.72, "oxygen_bond_angstrom": 1.847, "share_of_its_oxygens_on_Si": 0.2, "share_of_its_oxygens_on_Hf": 0.55}}, "Si_O_Si_bridges": 44, "oxygens_on_one_Si": 8, "O_O_bonds": 0}, "HSE06_on_that_structure": {"vacuum_step_hafnia_less_silica_eV": -1.92, "slab_gap_eV": 4.273}, "structure_from_the_learned_potentials": {"cell_angstrom": [10.5, 10.5, 30.0], "elements": "O O Si O Si O Si O O O O Si O Si O O Si O O O O O O Si O O O O Si O O O Si Si Si O O Si O O Si O Si O O Si Si O O Si O Si Si O Si Si O O O O O O O O O O O Si O O Si Si O O Hf Hf O O O Hf Hf O O O O Hf Hf O Hf O Hf Hf O O O O O O O Hf Hf O O O O O O O O O Hf Hf O O O Hf Hf O O Hf O Hf O O O O Hf O Hf Hf O Hf Hf O O O O O Hf O Hf O O O O O O O Nb Nb O O O W O Nb O O W O O O O O O W O O O W Nb O O O", "tags": "000011001110110101010000001100001000010110110011101011110100011001001010111221221112122122212111212211112111122112121222212221112221122212121221111111111111111111111111111111", "positions_angstrom": [[2.664, 7.051, 7.355], [5.564, 3.476, 7.826], [6.219, 0.589, 6.856], [2.446, 10.055, 8.766], [9.897, 1.863, 12.948], [6.395, 0.624, 10.371], [6.163, 3.412, 6.326], [1.375, 8.033, 5.322], [5.753, 8.673, 10.683], [6.741, 6.43, 9.876], [7.396, 4.7, 12.45], [8.824, 4.387, 7.144], [0.276, 3.089, 12.405], [4.253, 2.647, 11.64], [7.292, 1.156, 7.968], [1.084, 5.252, 11.248], [5.41, 6.345, 5.832], [4.15, 6.899, 9.784], [6.736, 7.254, 5.523], [0.056, 9.441, 10.1], [0.376, 8.959, 7.574], [8.032, 5.595, 7.824], [9.531, 3.603, 8.384], [0.558, 3.048, 8.406], [3.46, 4.846, 8.404], [6.916, 9.828, 6.122], [2.87, 3.443, 12.01], [7.42, 2.937, 10.362], [0.179, 8.973, 5.975], [4.008, 6.889, 5.138], [3.392, 2.081, 8.426], [5.607, 4.732, 5.508], [1.386, 3.678, 11.397], [7.649, 8.38, 6.314], [3.836, 6.4, 8.282], [9.908, 4.815, 6.003], [5.872, 1.86, 5.859], [9.475, 10.321, 10.896], [5.21, 6.528, 7.431], [1.638, 7.682, 9.642], [7.199, 3.155, 11.983], [7.77, 8.082, 7.924], [5.5, 7.1, 10.649], [9.284, 6.834, 9.786], [9.162, 8.438, 5.676], [3.307, 0.58, 7.804], [7.951, 6.783, 8.885], [4.078, 3.781, 16.716], [8.311, 2.243, 12.794], [0.934, 4.253, 5.898], [8.275, 2.137, 15.896], [4.21, 3.451, 8.69], [7.499, 1.497, 9.559], [8.159, 9.517, 11.434], [1.181, 9.075, 8.965], [6.562, 9.864, 11.369], [0.987, 2.714, 5.276], [4.644, 3.312, 10.222], [1.383, 4.032, 7.427], [1.86, 5.415, 5.264], [4.829, 0.07, 7.552], [1.158, 3.013, 9.908], [8.993, 0.96, 9.859], [2.594, 0.757, 6.349], [7.766, 3.491, 6.344], [0.029, 5.733, 19.098], [0.278, 0.039, 5.469], [2.464, 6.873, 5.735], [5.47, 6.49, 12.153], [0.528, 1.597, 7.658], [6.424, 5.74, 13.242], [1.073, 1.298, 6.128], [5.667, 2.814, 12.448], [7.064, 9.115, 20.199], [6.275, 7.051, 18.954], [2.432, 8.733, 24.441], [0.961, 8.736, 23.048], [1.798, 8.884, 20.095], [8.932, 8.744, 22.84], [2.434, 1.731, 24.44], [6.026, 0.039, 19.369], [2.844, 10.446, 16.914], [7.683, 10.027, 15.597], [1.286, 10.484, 24.862], [5.068, 5.207, 19.392], [2.433, 5.229, 24.438], [10.349, 3.482, 23.325], [5.431, 1.562, 15.424], [7.686, 5.235, 24.425], [3.731, 6.982, 24.811], [5.096, 6.984, 23.335], [8.61, 3.395, 17.481], [3.73, 10.482, 24.816], [7.486, 8.079, 17.632], [7.794, 0.265, 18.001], [3.957, 6.784, 16.21], [8.932, 1.734, 22.843], [1.709, 7.616, 17.526], [0.964, 5.232, 23.042], [5.094, 10.483, 23.338], [9.261, 5.292, 20.571], [9.839, 8.624, 18.874], [10.148, 3.521, 21.203], [2.588, 6.558, 20.102], [3.678, 8.737, 22.855], [6.43, 5.889, 17.314], [7.972, 4.175, 19.38], [9.827, 10.427, 21.118], [9.876, 2.3, 18.513], [6.208, 8.735, 23.042], [5.097, 3.482, 23.335], [6.134, 3.32, 19.457], [4.95, 3.46, 21.235], [6.21, 1.732, 23.048], [2.687, 0.799, 14.173], [10.351, 6.984, 23.324], [8.881, 8.659, 20.747], [8.983, 6.987, 24.793], [6.54, 10.481, 24.86], [7.685, 8.735, 24.427], [8.936, 5.236, 22.84], [10.291, 1.734, 20.308], [1.286, 3.484, 24.862], [8.981, 10.486, 24.804], [3.682, 1.73, 22.854], [10.214, 7.097, 21.208], [3.966, 1.691, 16.93], [1.666, 1.289, 20.193], [7.688, 1.732, 24.431], [10.348, 10.486, 23.328], [3.73, 3.479, 24.811], [3.64, 8.56, 20.664], [3.38, 1.936, 20.738], [6.21, 5.235, 23.041], [6.541, 3.487, 24.856], [1.288, 6.981, 24.856], [4.848, 6.978, 21.266], [8.981, 3.485, 24.796], [7.891, 6.578, 16.132], [3.682, 5.23, 22.855], [2.944, 8.62, 16.161], [0.964, 1.735, 23.046], [6.542, 6.985, 24.855], [4.474, 10.492, 20.933], [4.778, 8.502, 19.007], [2.602, 4.938, 14.668], [5.386, 4.938, 14.264], [4.324, 2.066, 18.949], [0.346, 6.954, 10.878], [9.017, 9.322, 17.144], [10.438, 0.08, 16.711], [3.864, 1.094, 11.819], [10.474, 1.466, 14.435], [6.937, 0.98, 16.323], [3.134, 9.029, 12.313], [3.744, 5.216, 20.764], [2.54, 3.832, 20.612], [5.839, 10.142, 12.792], [4.052, 5.125, 15.525], [1.957, 2.097, 16.349], [7.25, 6.664, 14.251], [10.22, 0.512, 12.133], [0.051, 7.73, 12.372], [6.775, 1.63, 20.212], [7.811, 6.714, 20.254], [3.957, 10.217, 13.188], [5.417, 0.262, 17.447], [4.256, 9.27, 14.761], [8.994, 5.01, 16.473], [1.269, 0.653, 15.493], [0.971, 7.406, 19.15], [9.438, 7.967, 16.02], [6.639, 2.715, 17.611], [1.458, 9.29, 15.094]]}, "structure_after_r2SCAN": {"cell_angstrom": [10.5, 10.5, 30.0], "elements": "O O Si O Si O Si O O O O Si O Si O O Si O O O O O O Si O O O O Si O O O Si Si Si O O Si O O Si O Si O O Si Si O O Si O Si Si O Si Si O O O O O O O O O O O Si O O Si Si O O Hf Hf O O O Hf Hf O O O O Hf Hf O Hf O Hf Hf O O O O O O O Hf Hf O O O O O O O O O Hf Hf O O O Hf Hf O O Hf O Hf O O O O Hf O Hf Hf O Hf Hf O O O O O Hf O Hf O O O O O O O Nb Nb O O O W O Nb O O W O O O O O O W O O O W Nb O O O", "tags": "000011001110110101010000001100001000010110110011101011110100011001001010111221221112122122212111212211112111122112121222212221112221122212121221111111111111111111111111111111", "positions_angstrom": [[2.664, 7.051, 7.355], [5.564, 3.476, 7.826], [6.219, 0.589, 6.856], [2.446, 10.055, 8.766], [9.8, 1.951, 12.904], [6.354, 0.767, 10.39], [6.163, 3.412, 6.326], [1.375, 8.033, 5.322], [5.708, 8.806, 10.519], [6.696, 6.493, 9.847], [7.222, 4.804, 12.441], [8.824, 4.387, 7.144], [0.195, 3.156, 12.345], [4.195, 2.663, 11.633], [7.292, 1.156, 7.968], [1.104, 5.287, 11.241], [5.41, 6.345, 5.832], [4.1, 6.969, 9.752], [6.736, 7.254, 5.523], [0.018, 9.573, 10.05], [0.376, 8.959, 7.574], [8.032, 5.595, 7.824], [9.531, 3.603, 8.384], [0.558, 3.048, 8.406], [3.46, 4.846, 8.404], [6.916, 9.828, 6.122], [2.821, 3.446, 12.032], [7.351, 3.067, 10.318], [0.179, 8.973, 5.975], [4.008, 6.889, 5.138], [3.392, 2.081, 8.426], [5.607, 4.732, 5.508], [1.354, 3.708, 11.384], [7.649, 8.38, 6.314], [3.836, 6.4, 8.282], [9.908, 4.815, 6.003], [5.872, 1.86, 5.859], [9.425, 10.408, 10.863], [5.21, 6.528, 7.431], [1.588, 7.741, 9.674], [7.107, 3.256, 11.941], [7.77, 8.082, 7.924], [5.463, 7.231, 10.563], [9.254, 6.844, 9.808], [9.162, 8.438, 5.676], [3.307, 0.58, 7.804], [7.941, 6.787, 8.881], [3.8, 4.335, 16.623], [8.226, 2.355, 12.737], [0.934, 4.253, 5.898], [8.063, 2.752, 15.733], [4.21, 3.451, 8.69], [7.462, 1.604, 9.544], [8.101, 9.586, 11.349], [1.149, 9.125, 8.972], [6.509, 9.945, 11.303], [0.987, 2.714, 5.276], [4.598, 3.339, 10.23], [1.383, 4.032, 7.427], [1.86, 5.415, 5.264], [4.829, 0.07, 7.552], [1.167, 3.023, 9.901], [8.956, 1.098, 9.878], [2.594, 0.757, 6.349], [7.766, 3.491, 6.344], [-0.239, 6.304, 18.962], [0.278, 0.039, 5.469], [2.464, 6.873, 5.735], [5.384, 6.69, 12.077], [0.528, 1.597, 7.658], [6.245, 5.876, 13.172], [1.073, 1.298, 6.128], [5.605, 2.834, 12.437], [6.664, 9.701, 19.938], [5.993, 7.664, 18.759], [2.108, 9.358, 24.23], [0.638, 9.361, 22.837], [1.513, 9.516, 19.918], [8.609, 9.369, 22.63], [2.11, 2.356, 24.23], [5.845, 0.819, 19.186], [2.652, 11.032, 16.977], [7.498, 10.63, 15.408], [0.962, 11.109, 24.651], [4.703, 5.848, 19.188], [2.109, 5.854, 24.228], [10.026, 4.107, 23.115], [5.231, 2.134, 15.253], [7.363, 5.86, 24.214], [3.407, 7.607, 24.6], [4.772, 7.608, 23.124], [8.391, 3.985, 17.341], [3.406, 11.107, 24.605], [7.154, 8.654, 17.402], [7.594, 0.88, 17.824], [3.818, 7.218, 15.952], [8.609, 2.358, 22.632], [1.607, 8.032, 17.518], [0.641, 5.857, 22.832], [4.77, 11.108, 23.127], [8.968, 5.898, 20.395], [9.51, 9.153, 18.713], [9.866, 4.136, 21.014], [2.202, 7.18, 20.131], [3.355, 9.362, 22.644], [6.332, 6.31, 17.31], [7.718, 4.778, 19.222], [9.48, 11.028, 20.898], [9.67, 2.906, 18.346], [5.884, 9.359, 22.831], [4.773, 4.107, 23.124], [5.85, 4.029, 19.216], [4.67, 4.093, 21.029], [5.887, 2.356, 22.838], [2.524, 0.937, 14.03], [10.028, 7.608, 23.113], [8.509, 9.261, 20.54], [8.66, 7.612, 24.582], [6.216, 11.106, 24.649], [7.362, 9.36, 24.216], [8.612, 5.86, 22.629], [10.014, 2.335, 20.144], [0.962, 4.108, 24.651], [8.658, 11.111, 24.593], [3.358, 2.355, 22.644], [9.887, 7.74, 21.017], [3.766, 2.259, 16.762], [1.391, 1.869, 20.077], [7.364, 2.357, 24.22], [10.024, 11.111, 23.117], [3.407, 4.104, 24.6], [3.357, 9.187, 20.418], [3.116, 2.535, 20.532], [5.887, 5.86, 22.83], [6.217, 4.112, 24.645], [0.965, 7.606, 24.646], [4.589, 7.63, 21.029], [8.657, 4.11, 24.586], [7.688, 7.068, 16.022], [3.358, 5.854, 22.644], [3.103, 9.099, 16.518], [0.64, 2.359, 22.835], [6.218, 7.61, 24.644], [4.24, 11.092, 20.706], [4.254, 8.924, 18.573], [2.27, 5.366, 14.502], [5.084, 5.143, 14.101], [4.137, 2.619, 18.792], [0.324, 6.969, 10.887], [8.785, 9.88, 16.926], [10.285, 0.472, 16.674], [3.821, 1.096, 11.778], [10.321, 1.597, 14.401], [6.741, 1.575, 16.147], [3.172, 8.979, 12.507], [3.409, 5.827, 20.572], [2.265, 4.412, 20.342], [5.792, 10.134, 12.749], [3.746, 5.549, 15.307], [1.861, 2.543, 16.012], [7.028, 6.832, 14.186], [10.132, 0.576, 12.133], [0.032, 7.816, 12.34], [6.587, 2.365, 20.044], [7.505, 7.328, 20.081], [3.932, 10.309, 13.214], [5.22, 0.816, 17.268], [4.261, 9.75, 14.944], [8.876, 5.581, 16.383], [1.242, 0.918, 15.421], [0.656, 7.999, 19.03], [9.193, 8.479, 15.856], [6.395, 3.277, 17.448], [1.541, 9.565, 15.362]]}, "run_times": ["melt and quench of 2 cells with the learned potential PET-MAD, 64 runs (174 atoms): 2,181 to 5,642 s each on 4 vCPUs (AMD EPYC, Intel Xeon).", "r²SCAN relaxation, 128 runs (174 atoms): 111 to 949 s each on 16 vCPUs (AMD EPYC, Intel Xeon).", "HSE06 single point, 4 runs (174 atoms): 442 to 530 s each on 16 vCPUs (AMD EPYC)."]}